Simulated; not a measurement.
{"formula": "AgMg2GaS4", "space_group": "I-42m", "property": "point defect", "of": {"defect": "Mn on Mg's site"}, "method": {"name": "r²SCAN supercell at one k-point, searched from several starting structures in PBEsol, corrected for its size, and set against HSE06's band edges", "program": "VASP 6.6.1, with our DFT code for the band edges and the permittivity, and pydefect 0.10.1 for the correction", "known_error": "Twenty-nine levels of Ti to Cu, nearly all in tetrahedral semiconductors, were 0.2 eV from measured ones on average, but both in gaps of over 3.5 eV were 0.8 too high; formation energies were 0.5 eV off for Schottky and Frenkel pairs, nearly all in halides, and a like calculation of neutral oxygen vacancies was 0.8 eV off."}, "notes": ["Where Mn has a partly filled d or f shell, its levels are less sure, since r²SCAN misplaces such a shell.", "The remaining notes are on the crystal's structure and ground state.", "r²SCAN puts Cu's and Ag's filled d levels too high, so such a compound's gap is typically 0.6 to 1.1 eV too narrow, and can close."], "caution": "Some of these results are doubtful; see the notes after them.", "structure": {"cell": {"a": 5.737, "c": 10.749}, "sites": [["Ag", "2a", 0, 0, 0], ["Mg", "4d", 0, 0.5, 0.25], ["Ga", "2b", 0, 0, 0.5], ["S", "8i", 0.2285, 0.2285, 0.3763]], "relaxed_in": "r²SCAN", "starting_structure": "a calculated one from the Alexandria database"}, "values": {"host_band_gap_eV": 3.27, "stable_charges": [1, 0], "transition_levels": [{"charges": "+1/0", "above_valence_band_eV": 0.47, "below_conduction_band_eV": 2.8}], "formation_energy_with_fermi_level_at_valence_band_top_eV": {"+1": -0.45, "0": 0.02, "-1": 3.91}, "formation_energy_with_fermi_level_in_mid_gap_eV": 0.02, "growth_for_these_energies": {"favours_the_defect": "most", "chemical_potentials_from_elements_at_0_K_eV": {"Mn": -1.4, "Mg": -2.51}, "in_equilibrium_with": ["the phases into which the crystal would decompose, in its place", "solid MgS from the Materials Project", "solid MnS from the Materials Project"]}, "unpaired_electrons": {"+1": 4, "0": 5}, "capture_of_a_carrier": {"charge_before": 1, "captures": "electron", "zero_phonon_line_eV": 2.8, "relaxation_energy_eV": 0.24, "mean_phonon_energy_meV": 37, "huang_rhys_factor": null, "classical_barrier_to_nonradiative_capture_eV": null, "emission_peak_if_radiative_eV": 2.56, "emission_width_at_300_K_eV": 0.28}}, "ground_state": {"method": "r²SCAN", "program": "our DFT code", "energy_above_hull_meV_per_atom": 12, "magnetic_order": "none"}, "notes_on_the_results": {"notes": ["Charges from +3 to −3 were calculated, in a supercell of 48 atoms whose images lie 10.5 Å apart. There, at one mean-value k-point, away from Γ, VASP relaxed 33 defect structures with PBEsol, and then, with r²SCAN, the best at each charge that the defect held. A relaxation stops, often at its first step in the second functional, once it is predicted to gain under 4 meV more in the first or 8 meV in the second, and that gain is counted. One that runs out of steps may have up to 50 meV left. The size correction (after Kumagai and Oba) uses a static permittivity of 7.3.", "Aligned by the mean electrostatic potential, HSE06's valence-band top lies 0.54 eV below r²SCAN's, and its conduction-band bottom 0.13 eV above r²SCAN's, whose gap is 2.60 eV with the supercell's settings. Unless it is said below, a deep level stays put while those edges move, so its depth changes by that edge's shift.", "At a charge of +1, with four unpaired electrons and 90% of the atoms' spin on one Mn, it has 4 S at 2.37 Å, where Mg had 4 S at 2.45 Å. At a charge of 0, with five unpaired electrons and 96% of the atoms' spin on one Mn, it has 4 S at 2.43 Å, where Mg had 4 S at 2.45 Å.", "These energies put the crystal 12 meV per atom above its competing phases of other formulas, which is within the functional's error, so it is taken as level with them, which narrows the chemical potentials' range or fixes them.", "At a charge of +1 the defect can capture an electron from the conduction-band bottom, which frees 2.80 eV. The atoms then move, by 1.4 amu^½ Å in mass-weighted distance, and give 0.24 eV to phonons, so the emission peaks at 2.56 eV. Of that relaxation, 0.12 eV is the correction for the cell's size, mostly for the ions' polarisation beyond it. The motion and its forces are only those within the cell. By the forces that set off that motion, the phonons' mean energy is 37 meV. That makes the band 0.22 eV wide at half its height in the cold, and 0.28 eV at 300 K. The classical barrier to capture and the Huang–Rhys factor are too sensitive to the small forces that were left on the initial structure to be given. Any error in HSE06's gap passes into these energies. Stiff modes rule the phonons' mean energy, so a Huang–Rhys factor made from it would be a lower bound. This isn't the light of a transition within Mn's own d or f shells, which wasn't calculated. In our tests in GaN, this method's emission peaks were 0.15 to 0.9 eV too low.", "With the Fermi level at the valence-band top, the formation energy is 8.37 eV at a charge of −2 and 13.04 eV at −3. By these runs those charges are never stable, and in a larger cell the defect may not keep them.", "Elemental Mn is taken as antiferromagnetic, body-centred cubic δ-Mn. That came out below α-Mn, the real form at room temperature, in the collinear magnetic orders that we calculated. With the Fermi level less than 0.45 eV above the valence-band top its energy is below zero, so it would form until it had pushed the Fermi level back.", "The level (+1/0) lies inside r²SCAN's own valence band, and would leave the gap if it moved with that edge to HSE06's. Only the nearest neighbours are listed, so longer bonds may be left out. HSE06 often makes so wide a gap too narrow, by a few tenths of an eV or, in the widest, by over 2 eV, so levels may lie further from one edge or both than is given, and one just inside the true gap may be missed. The edges' error also passes into the formation energies of charged states, and of those with a shallow or localised carrier."]}, "run_times": {"this_property": ["Our DFT code, r²SCAN single point (8 atoms, 75 k-points): 8 s on 4 vCPUs (Intel Xeon Platinum 8488C).", "Our DFT code, HSE06 single point with band energies (8 atoms, 75 k-points, bands at 1 k-point): 30 s on 16 vCPUs (AMD EPYC).", "Our DFT code, r²SCAN single point with band energies (8 atoms, 5×5×5 k-mesh, bands at 4 k-points): 5 s on 4 vCPUs (Intel Xeon 6975P-C).", "Our DFT code, r²SCAN DFPT Γ-point phonons, permittivity and Born charges with their ground state (8 atoms, 5×5×5 k-mesh, further k-points of its own for the field's response): 43 s on 4 vCPUs (AMD EPYC 9R45).", "pydefect, finite-size charge corrections, 38 runs: 2 to 4 s each on 4 vCPUs, summing to 95 s.", "Its runs, timed or not, include those on the perfect crystal, and any on an element, but not those behind its hull of competing phases."]}}